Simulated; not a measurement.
{"formula": "YMgRh", "space_group": "P-62m", "property": "relaxed structure and formation energy", "method": {"name": "r²SCAN", "program": "dft", "known_error": "On alloys and other crystals with few anions or none in our tests, it missed measured formation enthalpies by 0.05 eV per atom and volumes by 1.5% on average. Its competing phases and elements may have used any of our builds. Put on one zero, their energies agreed within 0.13 meV per atom in nine of ten, but about one magnetic run in fifty ended in another state."}, "notes": ["A learned potential took the relaxation's first steps, and DFT finished it. No distortion of lower symmetry was looked for, except any that an order of spins or orbitals brings, so the crystal may be unstable against one.", "The hull is built from a list of measured and predicted phases of these elements, in the same method. Most of those were relaxed by a learned potential and then loosely by DFT, which in a few left the potential's cell as it was.", "In our tests the cohesive energies of 22 transition metals missed by 0.4 eV per atom on average, and a compound carries its elements' errors in proportion.", "The states at the Fermi level are averaged over about 0.1 eV.", "A label such as Rh1 counts that element's sites, in the structure's order.", "The formation energy is relative to hcp Y (ferromagnetic in r²SCAN, unlike the real metal; the moments lower that metal by about 40 meV per Y atom), hcp Mg and fcc Rh."], "values": {"formation_energy_eV_per_atom": -0.656, "energy_above_hull_meV_per_atom": 8, "cohesive_energy_eV_per_atom": 4.41, "band_gap_eV": 0.0, "states_at_fermi_level_per_eV_per_atom": 0.52, "unenhanced_sommerfeld_coefficient_mJ_per_K2_per_mol_of_atoms": 1.22, "density_g_per_cm3": 5.82, "volume_Å3_per_atom": 20.57, "magnetic_order": "none", "dimensions_of_bonding": 3, "is_polar": false, "nearest_neighbours_Å": {"Mg–Rh": 2.68, "Y–Rh": 2.98}, "neighbours": {"Y": "5 Rh (4 at 2.98 and 1 at 3.00 Å) and 6 Mg (2 at 3.22 and 4 at 3.30 Å)", "Mg": "4 Rh (2 at 2.68 and 2 at 2.82 Å), 2 Mg at 3.06 Å and 6 Y (2 at 3.22 and 4 at 3.30 Å)", "Rh1": "6 Mg at 2.68 Å and 3 Y at 3.00 Å", "Rh2": "3 Mg at 2.82 Å and 6 Y at 2.98 Å"}, "shortest_distances_of_other_pairs_Å": {"Y–Y": 3.8}, "lowest_mixture_of_other_formulas": [{"formula": "Y2MgRh2", "space_group": "Immm", "share_of_atoms": 0.741, "formation_energy_eV_per_atom": -0.747, "structure_is_from": "Alexandria"}, {"formula": "YMg5Rh", "space_group": "Cmcm", "share_of_atoms": 0.259, "formation_energy_eV_per_atom": -0.291, "structure_is_by_analogy": true}], "energy_above_that_mixture_meV_per_atom": -28}, "structure": {"cell": {"a": 7.279, "c": 4.035}, "sites": [["Y", "3f", 0.4124, 0, 0], ["Mg", "3g", 0.7575, 0, 0.5], ["Rh", "1a", 0, 0, 0], ["Rh", "2d", "1/3", "2/3", 0.5]], "relaxed_in": "r²SCAN", "before_relaxation": {"source": "a calculated one from the Open Quantum Materials Database", "space_group": "P-62m", "cell": {"a": 7.279, "c": 4.067}, "sites": [["Y", "3f", 0.4104, 0, 0], ["Mg", "3g", 0.7561, 0, 0.5], ["Rh", "1a", 0, 0, 0], ["Rh", "2d", "1/3", "2/3", 0.5]]}}, "notes_on_the_results": {"notes": ["The crystal lies 8 meV per atom above another structure of this formula, one built by analogy with a form of NdMgRh, in space group Pnma. That structure has a formation energy of −0.664 eV per atom and 20.6 Å³ per atom, and is listed with 12 atoms in its primitive cell. On its own mesh of k-points, that structure's gap is zero in r²SCAN.", "The relaxed crystal is itself among the listed phases, one built by analogy with a form of CeMgRh.", "No lower state came from starting with parallel or opposed spins."]}, "run_times": {"relaxation_and_ground_state": ["The learned potential PET-MAD, first guess at the structure, which DFT may not use (9 atoms): 13 s on 4 vCPUs (AMD EPYC).", "r²SCAN single point, 11 runs: from 9 s (9 atoms, 250 k-points, light settings) to 38 s (18 atoms, 5×5×5 k-mesh, spin-polarised, light settings) on 4 vCPUs (AMD EPYC), summing to 3.2 min.", "r²SCAN single point, 3 runs (18 atoms, spin-polarised, light settings): from 22 s (180 k-points) to 29 s (162 k-points) on 16 vCPUs (AMD EPYC), summing to 74 s.", "r²SCAN relaxation (9 atoms, 225 k-points, 5 steps): 15 s on 4 vCPUs (AMD EPYC).", "r²SCAN single point with band energies (9 atoms, 360 k-points, bands at 120 k-points): 12 s on 16 vCPUs (AMD EPYC).", "Together these used 37 vCPU-minutes."]}}